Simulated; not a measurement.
{"formula": "NaYTe4O10", "space_group": "P4_2/nbc", "property": "relaxed structure and ground state", "method": {"name": "BLYP", "program": "dft", "in_general": "The crystal is relaxed with density functional theory in a plane-wave PAW code, using BLYP, a GGA functional, with spin. DFT starts from a learned potential's guess (PET-MAD or PET-OMat) where that lies near the starting structure, and from the starting structure too where the guess goes far. A few collinear magnetic orders are tried wherever a moment survives, and the relaxation keeps the starting symmetry unless such an order lowers it. All this is at 0 K, for perfectly ordered crystals, without zero-point energy, spin–orbit coupling, a Hubbard U or long-range dispersion forces."}, "structure": {"origin_choice": 2, "cell": {"a": 9.227, "c": 13.947}, "sites": [["Na", "4c", 0.25, 0.25, 0.25], ["Y", "4a", 0.25, 0.25, 0], ["Te", "16k", 0.0311, 0.554, 0.121], ["O", "8j", 0.5446, 0.5446, 0.25], ["O", "16k", 0.0301, 0.1257, 0.9459], ["O", "16k", 0.0955, 0.1701, 0.3741]], "relaxed_in": "BLYP", "starting_structure": "a measured one from the Crystallography Open Database", "before_relaxation": {"space_group": "P4_2/nbc", "origin_choice": 2, "cell": {"a": 8.934, "c": 13.485}, "sites": [["Na", "4c", 0.25, 0.25, 0.25], ["Y", "4a", 0.25, 0.25, 0], ["Te", "16k", 0.0348, 0.5557, 0.1218], ["O", "8j", 0.5466, 0.5466, 0.25], ["O", "16k", 0.03, 0.1254, 0.9464], ["O", "16k", 0.0924, 0.1694, 0.3716]]}}, "values": {"volume_Å3_per_atom": 18.55, "density_g_per_cm3": 4.38, "formation_energy_eV_per_atom": -1.574, "band_gap_eV": 3.06, "least_direct_gap_eV": 3.06, "magnetic_order": "none"}, "measured": ["Measured at 298 K: a = 8.934 Å and c = 13.485 Å (Kim et al., Inorganic Chemistry, 2014; COD 4341953). The relaxed volume is 10.3% larger. In the measured cell, the relaxed fractional coordinates put every atom within 0.05 Å of its measured place."], "notes_on_the_results": {"notes": ["Relaxed NaYTe₄O₁₀: space group P4_2/nbc, 64 atoms in the primitive cell, 18.55 Å³ per atom, 4.38 g/cm³", "Neighbours: Na has 6 O (4 at 2.36 and 2 at 2.68 Å). Y has 8 O (4 at 2.38 and 4 at 2.45 Å). Te has 3 O (2 at 1.90 and 1 at 2.02 Å) [TeO₃ trigonal pyramid]. O1 has 2 Te at 2.02 Å (138° apart) and 1 Na at 2.68 Å. O2 has 1 Te at 1.90 Å and 1 Y at 2.45 Å. O3 has 1 Te at 1.90 Å, 1 Na at 2.36 Å and 1 Y at 2.38 Å. The shortest Na–Y distance is 3.49 Å.", "Formation energy: −1.574 eV per atom, from bcc Na (space group Im-3m), hcp Y (space group P6_3/mmc), trigonal Te (space group P3_121) and O₂ molecules.", "Magnetism: no moments survive from a start with parallel spins.", "Band gap (BLYP): 3.06 eV, direct, at Γ."]}, "run_times": {"this_calculation": ["The learned potential PET-MAD, first guess at the structure, which DFT may not use (64 atoms): 19 s on 4 vCPUs (AMD EPYC).", "BLYP single point (64 atoms, 8 k-points, spin-polarised): 70 s on 4 vCPUs (AMD EPYC).", "BLYP single point (64 atoms, 36 k-points): 13 s on 16 vCPUs (AMD EPYC).", "BLYP relaxation (64 atoms, 8 k-points, 8 steps): 20 s on 16 vCPUs (AMD EPYC).", "BLYP single point with band energies, 2 runs (64 atoms, 8 k-points): 14 s (bands at 5 k-points) and 46 s (bands at 46 k-points) on 16 vCPUs (AMD EPYC).", "Together these used 31 vCPU-minutes."]}}